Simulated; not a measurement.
{"formula": "Mg14MnVO16", "space_group": "Pmmm", "property": "magnetic ordering temperature, exchange couplings and magnons", "method": {"name": "r²SCAN linear response, with a classical Monte Carlo", "program": "The DFT code and UppASD 6.0.2"}, "notes": ["The spins are turned slightly, with all the electrons free to relax, and the energy is mapped on E = −Σ J e·e over pairs of unit vectors, so a positive J favours parallel spins.", "The magnons are from linear spin-wave theory without anisotropy.", "The response leaves out the U with which the crystal was relaxed.", "The Curie–Weiss temperature is much rougher than an ordering temperature, and can have the wrong sign where couplings compete.", "A coupling's neighbours are the number of such pairs that an atom of its first site has, on average.", "The remaining notes are on the crystal's structure and ground state.", "In our tests on oxides, the gap in r²SCAN with a U missed measured ones by 0.5 eV on average, and was about as often too wide as too narrow.", "r²SCAN+U can choose the wrong magnetic order, or give one to a crystal that really has none."], "caution": "Some of these results are doubtful; see the notes after them.", "structure": {"cell": {"a": 4.233, "b": 8.463, "c": 8.469}, "sites": [["Mg", "1a", 0, 0, 0], ["Mg", "1c", 0, 0, 0.5], ["Mg", "2o", 0.5, 0.2479, 0], ["Mg", "2p", 0.5, 0.2491, 0.5], ["Mg", "2s", 0.5, 0, 0.2502], ["Mg", "2t", 0.5, 0.5, 0.2508], ["Mg", "4u", 0, 0.2485, 0.2504], ["Mn", "1e", 0, 0.5, 0], ["V", "1g", 0, 0.5, 0.5], ["O", "1b", 0.5, 0, 0], ["O", "1d", 0.5, 0, 0.5], ["O", "1f", 0.5, 0.5, 0], ["O", "1h", 0.5, 0.5, 0.5], ["O", "2m", 0, 0.2417, 0], ["O", "2n", 0, 0.2448, 0.5], ["O", "2q", 0, 0, 0.2508], ["O", "2r", 0, 0.5, 0.2517], ["O", "4v", 0.5, 0.2507, 0.25]], "relaxed_in": "r²SCAN+U (U = 1.7 eV on Mn and 1 eV on V)", "starting_structure": "a calculated one from the Materials Project"}, "values": {"neel_temperature_K": 88, "mean_field_temperature_K": 229, "curie_weiss_temperature_K": -206, "model_keeps_the_order": true, "magnon_bandwidth_meV": 44, "fastest_magnon_speed_km_per_s": 15, "slowest_magnon_speed_km_per_s": 0.63, "mean_spins_with_what_they_induce_μB": {"Mn": 4.92, "V": 2.92}, "chief_couplings": [{"pair": "Mn–Mn", "distance_Å": 4.23, "neighbours": 2, "spins": "opposed", "J_meV": -17.8}, {"pair": "V–V", "distance_Å": 4.23, "neighbours": 2, "spins": "opposed", "J_meV": -23.0}, {"pair": "V–V", "distance_Å": 8.47, "neighbours": 2, "spins": "parallel", "J_meV": 0.28}, {"pair": "V–V", "distance_Å": 8.47, "neighbours": 2, "spins": "parallel", "J_meV": 0.18}, {"pair": "V–V", "distance_Å": 8.47, "neighbours": 2, "spins": "parallel", "J_meV": 0.0}, {"pair": "Mn–V", "distance_Å": 4.23, "neighbours": 2, "spins": "opposed", "J_meV": -8.5}]}, "ground_state": {"method": "r²SCAN+U", "program": "dft", "energy_above_hull_meV_per_atom": 21, "magnetic_order": "antiferromagnetic"}, "notes_on_the_results": {"notes": ["In this calculation it is an insulator.", "All of one atom's couplings add up to: Mn +52.5, V +63.9 meV. In such a sum each counts as positive where it favours this order. The model fades them out between 7 and 14 Å, and each sum is of the faded ones, though the chief couplings are given whole. In the model, parallel spins lie 58 meV per spin above this order, with the structure held.", "In the model this order is stable against every small turn, so no spiral, canting or other order lies lower.", "In one direction its order has next to no stiffness, since its layers or chains are hardly coupled or since couplings cancel, and a lone layer or chain of such spins never quite orders. So the Monte Carlo's figure is only an estimate: the temperature at which the order spreads across the finite sample that was simulated, or across one of its layers. Whether and where the real crystal orders would depend on its anisotropy and on quantum fluctuations, which are left out.", "The response is on a k-mesh of 36 points, with a smearing of 0.05 eV.", "With the same couplings, quantum spins that all had one S would have mean-field and Curie–Weiss temperatures (S + 1)/S times as large as these classical ones. But the model's moments differ in size, and if the real spins do too, no such factor holds.", "For Cr, Mn, Fe and Ni, r²SCAN's couplings are usually too strong (judging by Alaei et al., arXiv:2504.15764). Classical spins order too low, which partly hides that in the temperature.", "The remaining notes are on the crystal's structure and ground state.", "The lowest calculated mixture of competing phases rests on the fitted energy of Mn, with which that metal's compounds are usually off by 0.1 eV for each of its atoms, and seldom by over 0.3. Alloys and other metal-rich compounds of Mn are left out in r²SCAN+U, and one of them might lower the mixture."]}, "run_times": {"this_property": ["r²SCAN single point (64 atoms, 36 k-points, spin-polarised, light settings): 11 s on 16 vCPUs (AMD EPYC).", "r²SCAN single point with exchange couplings (64 atoms, 36 k-points, spin-polarised): 5.7 min on 16 vCPUs (Intel Xeon).", "UppASD, classical Heisenberg Monte Carlo temperature scan with the model's ground state and spin waves (4 spins and 156 couplings per cell, supercells of some thousands of spins): 2.0 min on 2 vCPUs (AMD EPYC).", "Together these used 98 vCPU-minutes."]}}